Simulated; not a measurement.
{"formula": "CuAu3Ge", "space_group": "P2_1/m", "property": "relaxed structure and formation energy", "method": {"name": "r²SCAN", "program": "dft", "known_error": "On alloys and other crystals with few anions or none in our tests, it missed measured formation enthalpies by 0.05 eV per atom and volumes by 1.5% on average. Its competing phases and elements may have used any of our builds. Put on one zero, their energies agreed within 0.13 meV per atom in nine of ten, but about one magnetic run in fifty ended in another state."}, "notes": ["DFT took every step of the relaxation. No distortion of lower symmetry was looked for, except any that an order of spins or orbitals brings, so the crystal may be unstable against one.", "The values with spin–orbit coupling rest on a further run, with no atom moved. All the others leave it out.", "The hull is built from a list of measured and predicted phases of these elements, in the same method. Most of those were relaxed by a learned potential and then loosely by DFT, which in a few left the potential's cell as it was.", "In our tests the cohesive energies of 22 transition metals missed by 0.4 eV per atom on average, and a compound carries its elements' errors in proportion.", "The states at the Fermi level are averaged over about 0.1 eV.", "A label such as Au1 counts that element's sites, in the structure's order.", "The formation energy is relative to fcc Cu, fcc Au and diamond Ge.", "Our list of phases has no other structure of this formula, so none was compared."], "caution": "Some of these results are doubtful; see the notes after them.", "values": {"formation_energy_eV_per_atom": 0.075, "energy_above_hull_meV_per_atom": 102, "cohesive_energy_eV_per_atom": 3.53, "band_gap_eV": 0.0, "states_at_fermi_level_per_eV_per_atom": 0.26, "unenhanced_sommerfeld_coefficient_mJ_per_K2_per_mol_of_atoms": 0.61, "density_g_per_cm3": 14.61, "volume_Å3_per_atom": 16.52, "magnetic_order": "none", "formation_energy_with_spin_orbit_eV_per_atom": 0.07, "band_gap_with_spin_orbit_eV": 0.0, "states_at_fermi_level_with_spin_orbit_per_eV_per_atom": 0.26, "dimensions_of_bonding": 3, "is_polar": false, "nearest_neighbours_Å": {"Au–Ge": 2.67, "Cu–Au": 2.68}, "neighbours": {"Cu": "9 Au at 2.68 to 3.13 Å and 3 Ge (2 at 2.85 and 1 at 3.00 Å) [anticuboctahedron]", "Au1": "3 Cu (2 at 2.68 and 1 at 2.83 Å), 2 Ge at 2.78 and 3.10 Å and 7 Au at 2.79 to 3.14 Å [anticuboctahedron]", "Au2": "3 Ge (2 at 2.72 and 1 at 3.13 Å), 2 Cu at 2.80 and 2.81 Å and 7 Au at 2.81 to 3.14 Å [anticuboctahedron]", "Au3": "4 Ge (1 at 2.67, 2 at 2.83 and 1 at 3.09 Å), 4 Cu (2 at 2.75, 1 at 2.87 and 1 at 3.13 Å) and 4 Au (1 at 2.81, 1 at 2.84 and 2 at 2.91 Å) [anticuboctahedron]", "Ge": "9 Au at 2.67 to 3.13 Å and 3 Cu (2 at 2.85 and 1 at 3.00 Å) [anticuboctahedron]"}, "shortest_distances_of_other_pairs_Å": {"Ge–Ge": 3.86}, "lowest_mixture_of_other_formulas": [{"formula": "CuAu2", "space_group": "I4/mmm", "share_of_atoms": 0.6, "formation_energy_eV_per_atom": -0.046, "structure_is_from": "Alexandria"}, {"formula": "Au", "share_of_atoms": 0.2}, {"formula": "Ge", "share_of_atoms": 0.2}], "energy_above_that_mixture_meV_per_atom": 102}, "structure": {"cell": {"a": 5.07, "b": 4.478, "c": 7.686, "beta": 108.77}, "sites": [["Cu", "2e", 0.1834, 0.25, 0.2864], ["Au", "2e", 0.0223, 0.25, 0.8979], ["Au", "2e", 0.6023, 0.25, 0.1222], ["Au", "2e", 0.821, 0.25, 0.5072], ["Ge", "2e", 0.4595, 0.25, 0.6945]], "relaxed_in": "r²SCAN", "before_relaxation": {"source": "a calculated one from the Alexandria database", "space_group": "P-1", "cell": {"a": 4.641, "b": 4.72, "c": 8.114, "alpha": 74, "beta": 87.97, "gamma": 84.73}, "sites": [["Cu", "2i", 0.2258, 0.4015, 0.2981], ["Au", "2i", 0.2553, 0.5969, 0.8936], ["Au", "2i", 0.2637, 0.9853, 0.1208], ["Au", "2i", 0.2739, 0.7907, 0.5059], ["Ge", "2i", 0.2264, 0.206, 0.695]]}}, "notes_on_the_results": {"notes": ["The crystal's relaxation began in space group P-1 with 10 atoms in the primitive cell, and ended within 0.03 Å of the higher symmetry of space group P2_1/m.", "Started from a learned potential's guess instead, DFT relaxes the crystal into another form, which isn't clearly lower.", "No lower state came from starting with parallel spins."]}, "run_times": {"relaxation_and_ground_state": ["The learned potential PET-MAD, first guess at the structure, which DFT may not use (10 atoms): 12 s on 4 vCPUs (AMD EPYC).", "r²SCAN single point, 3 runs (10 atoms): from 14 s (192 k-points, light settings) to 29 s (75 k-points, spin-polarised) on 4 vCPUs (AMD EPYC), summing to 67 s.", "r²SCAN single point, 6 runs (10 atoms): from 8 s (216 k-points, light settings) to 34 s (216 k-points, spin-polarised, light settings) on 16 vCPUs, summing to 1.7 min.", "r²SCAN relaxation, 6 runs (10 atoms): from 10 s (90 k-points, 3 steps) to 66 s (576 k-points, 9 steps) on 16 vCPUs, summing to 3.6 min.", "r²SCAN single point with band energies (10 atoms, 280 k-points, bands at 738 k-points): 33 s on 16 vCPUs (AMD EPYC).", "r²SCAN single point with density of states (10 atoms, 120 k-points, 960-point k-mesh for the density of states): 17 s on 16 vCPUs (AMD EPYC).", "r²SCAN+SOC single point with density of states (10 atoms, 120 k-points, 960-point k-mesh for the density of states): 82 s on 16 vCPUs (AMD EPYC).", "Together these used 2.1 vCPU-hours."]}}